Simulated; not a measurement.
{"material": "amorphous Si₀.₉Al₀.₁O₁.₉₅ on Si", "family": "amorphous insulators on silicon, germanium and other cubic channels", "design": {"channel": "Si", "host": "Si", "guest": "Al", "share": 0.1, "nitrogen": 0}, "what": "one periodic stack of amorphous Si₀.₉Al₀.₁O₁.₉₅ and Si(001), with two interfaces", "formula": "Al4O100Si127", "method": "A stack is periodic, with two abrupt interfaces on Si(001), and has no native oxide, interlayer, hydrogen or fixed charge. The insulator has just enough extra anions to take the electrons of the faces' cut bonds. The insulator was melted and quenched between the faces by the learned potential PET-MAD, with every mass set to 25 u, under restraints that keep the channel whole, its back bonds free of anions, the anions apart and the film unpolarised. Then r²SCAN relaxed it for up to about eight steps at one k-point, with the channel's inner planes held, and lined up the two sides by the potentials at their atoms. The insulator's edges are medians over 6 cells of the glass alone, which PET-MAD quenched and r²SCAN relaxed. They are from PBE0 with 1/ε∞ of exact exchange, in one snapshot of PET-MAD's zero-point and 300 K vibrations. The channel's edges are HSE06's at r²SCAN's lattice, with the valence edge raised as spin–orbit coupling raises r²SCAN's. The code is our DFT code, but for the channel's lattice and spin–orbit shift and the glass's ε∞, which are VASP's.", "check_against_measurements": {"summary": "This method failed its check, against internal photoemission from one group on 12 channels and photoemission from seven groups on silicon. Between channels, a change in the insulator's conduction edge over the channel's valence edge was 0.68 eV off (root mean square), where 0.5 was allowed and predicting no change gives 0.70. A change of insulator was 0.69 eV off for electrons, against 0.64, and 0.87 for holes, against 0.92. Without silica, both were about twice as far off as predicting no change. Against internal photoemission, the conduction edges of insulators other than silica lay 0.5 eV too low on silicon, on average, and 0.5 eV too high on germanium. Barriers for holes were 0.7 eV too high on average, and Al₂O₃'s and HfO₂'s on silicon 0.9 to 2.3 eV too high. Nine of the alloy channels weren't compared, SiGe among them. The channel's gap, which the barrier for electrons subtracts, is unchecked, as are the density, the permittivity and the bonds.", "properties": {}}, "caveats": ["The potential feels no long-range field, and it sets where the ions near the interface end up, and so the interface's dipole. Melting eight pairs again in r²SCAN moved their mean barriers by up to 0.7 eV, and the standard errors leave that out.", "A stack has a gap if r²SCAN gives it over 0.3 eV at its one k-point. The others are averaged in, and the mean is unsound if they are the majority.", "By our own rule, a cell is partly crystallised if its cations' strongest Bragg peak is over half a perfect crystal's. Glassy ones have 0.15 to 0.4 of it, and some lie between.", "The hybrid's gaps of these glasses can miss those of real films by about 2 eV either way. Silica's is 9.9 eV against a measured 8.9 (Afanas'ev and Stesmans, 2000)."], "against_photoemission": "This very pair wasn't compared. In the check's SiO₂ on Si, the insulator's conduction edge over the channel's valence edge is 0.11 eV below the median of 3 series of measurements (whose values span 0.2 eV), and the barrier for holes is 1.13 eV above the median of 5 series of measurements (whose values span 0.5 eV). This design may miss by another amount.", "this_stack": {"electron_barrier_ev": 4.705, "hole_barrier_ev": 3.497, "r2scan_gap_at_one_k_point_ev": 0.435}, "mean_of_all_stacks": {"electron_barrier_ev": 3.134, "hole_barrier_ev": 5.068, "percent_with_a_gap": 90.0}, "partly_crystallised": false, "strongest_bragg_peak_of_the_cations": 0.164, "mean_atom_of_the_channel_faces": {"bonds_to_insulator_anions": 1.938, "bonds_to_insulator_cations": 0.0, "bonds_along_the_face": 0.0, "share_with_under_four_bonds": 0.062}, "largest_force_left_ev_angstrom": 0.045, "quench_ps": 13.8, "structure_from_learned_potential": {"lattice_angstrom": [[10.88, 0.0, 0.0], [0.0, 10.88, 0.0], [0.0, 0.0, 32.177]], "sites_fractional": [["Si", 0.9674, 0.9942, 0.4216], ["Si", 0.2717, 0.2587, 0.4319], ["Si", 0.9599, 0.4914, 0.4263], ["Si", 0.2825, 0.758, 0.4248], ["Si", 0.501, 0.9646, 0.4222], ["Si", 0.7713, 0.2703, 0.4279], ["Si", 0.4626, 0.481, 0.4253], ["Si", 0.761, 0.7829, 0.4173], ["Si", 0.1215, 0.374, 0.3889], ["Si", 0.3766, 0.1193, 0.3864], ["Si", 0.1293, 0.88, 0.3869], ["Si", 0.367, 0.6157, 0.3782], ["Si", 0.6207, 0.3761, 0.3869], ["Si", 0.8679, 0.1331, 0.3789], ["Si", 0.6239, 0.8748, 0.3725], ["Si", 0.8655, 0.6265, 0.3798], ["Si", 0.0034, 0.254, 0.34], ["Si", 0.2499, 0.0009, 0.3408], ["Si", 0.005, 0.7501, 0.3408], ["Si", 0.2378, 0.4924, 0.3391], ["Si", 0.502, 0.2463, 0.3417], ["Si", 0.7505, 0.0062, 0.3357], ["Si", 0.4948, 0.7426, 0.3365], ["Si", 0.7417, 0.4977, 0.3393], ["Si", 0.125, 0.125, 0.2959], ["Si", 0.375, 0.375, 0.2959], ["Si", 0.125, 0.625, 0.2959], ["Si", 0.375, 0.875, 0.2959], ["Si", 0.625, 0.125, 0.2959], ["Si", 0.875, 0.375, 0.2959], ["Si", 0.625, 0.625, 0.2959], ["Si", 0.875, 0.875, 0.2959], ["Si", 0.0, 0.0, 0.2536], ["Si", 0.25, 0.25, 0.2536], ["Si", 0.0, 0.5, 0.2536], ["Si", 0.25, 0.75, 0.2536], ["Si", 0.5, 0.0, 0.2536], ["Si", 0.75, 0.25, 0.2536], ["Si", 0.5, 0.5, 0.2536], ["Si", 0.75, 0.75, 0.2536], ["Si", 0.125, 0.375, 0.2113], ["Si", 0.375, 0.125, 0.2113], ["Si", 0.125, 0.875, 0.2113], ["Si", 0.375, 0.625, 0.2113], ["Si", 0.625, 0.375, 0.2113], ["Si", 0.875, 0.125, 0.2113], ["Si", 0.625, 0.875, 0.2113], ["Si", 0.875, 0.625, 0.2113], ["Si", 0.0, 0.25, 0.1691], ["Si", 0.25, 0.0, 0.1691], ["Si", 0.0, 0.75, 0.1691], ["Si", 0.25, 0.5, 0.1691], ["Si", 0.5, 0.25, 0.1691], ["Si", 0.75, 0.0, 0.1691], ["Si", 0.5, 0.75, 0.1691], ["Si", 0.75, 0.5, 0.1691], ["Si", 0.125, 0.125, 0.1268], ["Si", 0.375, 0.375, 0.1268], ["Si", 0.125, 0.625, 0.1268], ["Si", 0.375, 0.875, 0.1268], ["Si", 0.625, 0.125, 0.1268], ["Si", 0.875, 0.375, 0.1268], ["Si", 0.625, 0.625, 0.1268], ["Si", 0.875, 0.875, 0.1268], ["Si", 0.0036, 0.9972, 0.0849], ["Si", 0.2568, 0.2473, 0.0837], ["Si", 0.0024, 0.4968, 0.0846], ["Si", 0.2549, 0.7507, 0.0878], ["Si", 0.4978, 1.0, 0.0853], ["Si", 0.7527, 0.25, 0.0838], ["Si", 0.5052, 0.4924, 0.0844], ["Si", 0.7567, 0.7464, 0.0856], ["Si", 0.1352, 0.3782, 0.0429], ["Si", 0.3796, 0.1191, 0.0399], ["Si", 0.1429, 0.879, 0.0456], ["Si", 0.3752, 0.6243, 0.0471], ["Si", 0.6284, 0.3706, 0.0394], ["Si", 0.8835, 0.1259, 0.0428], ["Si", 0.6349, 0.8821, 0.0466], ["Si", 0.8832, 0.6258, 0.0424], ["Si", 0.0264, 0.2369, 0.003], ["Si", 0.2307, 0.0201, 0.9966], ["Si", 0.0431, 0.7321, 0.0078], ["Si", 0.2425, 0.5243, 0.002], ["Si", 0.5328, 0.212, 0.9995], ["Si", 0.7461, 0.0117, 0.0025], ["Si", 0.5237, 0.7341, 0.0132], ["Si", 0.7298, 0.5283, 0.0028], ["O", 0.2807, 0.8223, 0.5365], ["Si", 0.0925, 0.4332, 0.6468], ["Si", 0.5074, 0.3088, 0.7015], ["Si", 0.1801, 0.2268, 0.6911], ["O", 0.0504, 0.6907, 0.7023], ["O", 0.9955, 0.2557, 0.7996], ["O", 0.1702, 0.9888, 0.8709], ["O", 0.6576, 0.8592, 0.7262], ["Si", 0.6346, 0.5692, 0.7139], ["Si", 0.2213, 0.6934, 0.518], ["O", 0.8685, 0.3794, 0.4425], ["O", 0.5601, 0.122, 0.5278], ["O", 0.4956, 0.6753, 0.8403], ["O", 0.9865, 0.5926, 0.4629], ["O", 0.1364, 0.6258, 0.9897], ["Si", 0.271, 0.5424, 0.7839], ["O", 0.7634, 0.5803, 0.7394], ["O", 0.663, 0.5958, 0.5828], ["O", 0.3263, 0.4814, 0.9631], ["O", 0.9056, 0.8679, 0.7316], ["O", 0.9323, 0.8136, 0.5047], ["O", 0.6434, 0.1138, 0.9901], ["O", 0.2163, 0.1523, 0.5928], ["O", 0.3952, 0.4685, 0.7954], ["O", 0.04, 0.8051, 0.6316], ["O", 0.4568, 0.1125, 0.6042], ["Si", 0.0462, 0.2926, 0.9153], ["O", 0.7297, 0.656, 0.8167], ["O", 0.3498, 0.8433, 0.8865], ["Al", 0.1471, 0.2944, 0.7852], ["O", 0.9521, 0.687, 0.779], ["O", 0.2714, 0.6858, 0.811], ["Si", 0.6207, 0.608, 0.8473], ["O", 0.2756, 0.6243, 0.7412], ["Si", 0.7871, 0.898, 0.7014], ["O", 0.9694, 0.4247, 0.6749], ["Si", 0.4037, 0.3179, 0.7869], ["O", 0.6512, 0.6368, 0.8968], ["O", 0.4366, 0.765, 0.6], ["O", 0.0077, 0.8304, 0.9719], ["O", 0.7757, 0.1208, 0.7802], ["O", 0.1243, 0.5729, 0.6354], ["O", 0.8502, 0.5164, 0.8812], ["O", 0.7202, 0.2014, 0.4696], ["O", 0.3888, 0.3526, 0.8935], ["O", 0.6658, 0.4054, 0.6338], ["Si", 0.8958, 0.7953, 0.6182], ["Si", 0.5479, 0.1877, 0.573], ["O", 0.3322, 0.612, 0.5393], ["O", 0.6231, 0.4569, 0.8465], ["O", 0.6459, 0.6183, 0.6663], ["Si", 0.8983, 0.8531, 0.9391], ["O", 0.473, 0.838, 0.6762], ["O", 0.976, 0.3031, 0.9606], ["O", 0.69, 0.203, 0.5862], ["O", 0.0191, 0.0276, 0.5348], ["Al", 0.3526, 0.7012, 0.8608], ["O", 0.26, 0.7455, 0.6625], ["Si", 0.8827, 0.1684, 0.8085], ["O", 0.1278, 0.1292, 0.9932], ["O", 0.2851, 0.1383, 0.6704], ["O", 0.6736, 0.7457, 0.4577], ["O", 0.1701, 0.3697, 0.9206], ["Si", 0.0297, 0.0324, 0.8781], ["Si", 0.959, 0.6677, 0.5058], ["O", 0.2917, 0.577, 0.8892], ["Si", 0.6272, 0.3102, 0.8414], ["Si", 0.6069, 0.5407, 0.6255], ["Si", 0.3687, 0.8236, 0.641], ["Si", 0.3173, 0.0927, 0.6234], ["Al", 0.0921, 0.1363, 0.5014], ["O", 0.8433, 0.5989, 0.5261], ["O", 0.0426, 0.1891, 0.6756], ["O", 0.7848, 0.0402, 0.6948], ["Al", 0.74, 0.1583, 0.7267], ["O", 0.399, 0.8406, 0.7538], ["O", 0.1136, 0.2682, 0.532], ["O", 0.3702, 0.3733, 0.4436], ["O", 0.0866, 0.6532, 0.5321], ["O", 0.7713, 0.5009, 0.9555], ["O", 0.1542, 0.458, 0.7894], ["Si", 0.6662, 0.0825, 0.495], ["O", 0.8084, 0.8239, 0.6579], ["O", 0.2243, 0.1734, 0.4686], ["O", 0.4977, 0.5816, 0.4625], ["O", 0.5167, 0.7607, 0.5201], ["O", 0.8458, 0.2456, 0.6391], ["O", 0.539, 0.271, 0.8042], ["Si", 0.1182, 0.7044, 0.6576], ["Si", 0.4147, 0.3858, 0.6107], ["Si", 0.2761, 0.7602, 0.7628], ["O", 0.795, 0.9386, 0.9618], ["O", 0.2645, 0.9707, 0.9506], ["O", 0.0512, 0.1461, 0.9098], ["Si", 0.4545, 0.2235, 0.9049], ["O", 0.8265, 0.4163, 0.5773], ["O", 0.4008, 0.3018, 0.7371], ["Si", 0.0118, 0.771, 0.7422], ["O", 0.5351, 0.6609, 0.735], ["O", 0.1441, 0.8292, 0.7593], ["O", 0.4732, 0.2381, 0.9549], ["O", 0.8677, 0.8862, 0.5796], ["Si", 0.8813, 0.4106, 0.8475], ["O", 0.7841, 0.2866, 0.8394], ["O", 0.1721, 0.2194, 0.7398], ["O", 0.4598, 0.5259, 0.6194], ["O", 0.586, 0.0035, 0.4609], ["O", 0.8813, 0.6509, 0.6047], ["O", 0.8496, 0.717, 0.9299], ["O", 0.2301, 0.6983, 0.4672], ["O", 0.4436, 0.3194, 0.6555], ["O", 0.2893, 0.2567, 0.8105], ["Si", 0.7595, 0.3171, 0.6081], ["O", 0.2013, 0.3688, 0.6741], ["Si", 0.9032, 0.9379, 0.5334], ["O", 0.8828, 0.4758, 0.8036], ["Si", 0.8064, 0.5632, 0.573], ["O", 0.5882, 0.2309, 0.8823], ["Si", 0.2943, 0.9733, 0.8994], ["O", 0.6229, 0.6345, 0.9971], ["O", 0.8459, 0.2756, 0.7211], ["O", 0.5824, 0.4331, 0.7147], ["Si", 0.5341, 0.7228, 0.4722], ["O", 0.5941, 0.1944, 0.7094], ["O", 0.8608, 0.8879, 0.4305], ["O", 0.0015, 0.0841, 0.4587], ["O", 0.9363, 0.0674, 0.8411], ["O", 0.4321, 0.822, 0.4437], ["Si", 0.2942, 0.4506, 0.9136], ["Si", 0.8304, 0.6028, 0.7833], ["O", 0.3044, 0.9464, 0.6252], ["Si", 0.7798, 0.5937, 0.9157], ["O", 0.3829, 0.0959, 0.8953], ["Si", 0.5189, 0.8042, 0.7226], ["O", 0.776, 0.0022, 0.5147], ["O", 0.9877, 0.3444, 0.8735], ["O", 0.9555, 0.921, 0.9003], ["O", 0.0619, 0.3526, 0.6056], ["Si", 0.1663, 0.287, 0.5776], ["O", 0.4963, 0.3268, 0.5728], ["Si", 0.9245, 0.2809, 0.6797], ["Si", 0.4022, 0.7419, 0.5525], ["O", 0.2802, 0.3802, 0.5904]]}, "structure_after_r2scan": {"lattice_angstrom": [[10.88, 0.0, 0.0], [0.0, 10.88, 0.0], [0.0, 0.0, 32.177]], "sites_fractional": [["Si", 0.9708, 0.9954, 0.4185], ["Si", 0.2739, 0.2588, 0.4293], ["Si", 0.9631, 0.4884, 0.4235], ["Si", 0.2849, 0.758, 0.4221], ["Si", 0.5032, 0.9645, 0.4196], ["Si", 0.7725, 0.2683, 0.4258], ["Si", 0.4644, 0.4815, 0.4227], ["Si", 0.7642, 0.7835, 0.4148], ["Si", 0.1234, 0.373, 0.3879], ["Si", 0.3779, 0.1191, 0.385], ["Si", 0.1326, 0.881, 0.3855], ["Si", 0.368, 0.6154, 0.3762], ["Si", 0.6225, 0.3755, 0.3858], ["Si", 0.869, 0.1332, 0.3769], ["Si", 0.6256, 0.8743, 0.3705], ["Si", 0.8681, 0.6255, 0.3785], ["Si", 0.0042, 0.255, 0.339], ["Si", 0.2515, 0.0017, 0.3396], ["Si", 0.0061, 0.751, 0.3402], ["Si", 0.2379, 0.4914, 0.3381], ["Si", 0.5027, 0.2466, 0.3408], ["Si", 0.7515, 0.0067, 0.3345], ["Si", 0.4951, 0.7427, 0.3354], ["Si", 0.7427, 0.4977, 0.3386], ["Si", 0.125, 0.125, 0.2959], ["Si", 0.375, 0.375, 0.2959], ["Si", 0.125, 0.625, 0.2959], ["Si", 0.375, 0.875, 0.2959], ["Si", 0.625, 0.125, 0.2959], ["Si", 0.875, 0.375, 0.2959], ["Si", 0.625, 0.625, 0.2959], ["Si", 0.875, 0.875, 0.2959], ["Si", 0.0, 0.0, 0.2536], ["Si", 0.25, 0.25, 0.2536], ["Si", 0.0, 0.5, 0.2536], ["Si", 0.25, 0.75, 0.2536], ["Si", 0.5, 0.0, 0.2536], ["Si", 0.75, 0.25, 0.2536], ["Si", 0.5, 0.5, 0.2536], ["Si", 0.75, 0.75, 0.2536], ["Si", 0.125, 0.375, 0.2113], ["Si", 0.375, 0.125, 0.2113], ["Si", 0.125, 0.875, 0.2113], ["Si", 0.375, 0.625, 0.2113], ["Si", 0.625, 0.375, 0.2113], ["Si", 0.875, 0.125, 0.2113], ["Si", 0.625, 0.875, 0.2113], ["Si", 0.875, 0.625, 0.2113], ["Si", 0.0, 0.25, 0.1691], ["Si", 0.25, 0.0, 0.1691], ["Si", 0.0, 0.75, 0.1691], ["Si", 0.25, 0.5, 0.1691], ["Si", 0.5, 0.25, 0.1691], ["Si", 0.75, 0.0, 0.1691], ["Si", 0.5, 0.75, 0.1691], ["Si", 0.75, 0.5, 0.1691], ["Si", 0.125, 0.125, 0.1268], ["Si", 0.375, 0.375, 0.1268], ["Si", 0.125, 0.625, 0.1268], ["Si", 0.375, 0.875, 0.1268], ["Si", 0.625, 0.125, 0.1268], ["Si", 0.875, 0.375, 0.1268], ["Si", 0.625, 0.625, 0.1268], ["Si", 0.875, 0.875, 0.1268], ["Si", 0.0012, 0.9985, 0.0842], ["Si", 0.2546, 0.2483, 0.0829], ["Si", 0.0009, 0.4978, 0.084], ["Si", 0.2521, 0.7531, 0.0869], ["Si", 0.4949, 0.0019, 0.0851], ["Si", 0.7509, 0.2499, 0.083], ["Si", 0.5044, 0.4923, 0.0838], ["Si", 0.7558, 0.7461, 0.085], ["Si", 0.1301, 0.3768, 0.0413], ["Si", 0.3744, 0.118, 0.0384], ["Si", 0.1364, 0.8783, 0.0438], ["Si", 0.367, 0.6201, 0.0461], ["Si", 0.6239, 0.3675, 0.0374], ["Si", 0.8785, 0.1241, 0.0411], ["Si", 0.6322, 0.8844, 0.0464], ["Si", 0.8791, 0.6242, 0.0407], ["Si", 0.0209, 0.2356, 0.0009], ["Si", 0.2235, 0.0196, 0.9945], ["Si", 0.0371, 0.7309, 0.0053], ["Si", 0.2347, 0.5225, 0.9994], ["Si", 0.5262, 0.2091, 0.9967], ["Si", 0.7393, 0.0113, 0.0003], ["Si", 0.5282, 0.7241, 0.0181], ["Si", 0.7258, 0.5251, 0.0007], ["O", 0.2827, 0.8221, 0.5322], ["Si", 0.089, 0.4282, 0.6444], ["Si", 0.4988, 0.3064, 0.6972], ["Si", 0.1742, 0.2201, 0.6883], ["O", 0.0438, 0.6865, 0.6987], ["O", 0.9849, 0.2533, 0.7962], ["O", 0.1559, 0.9883, 0.8694], ["O", 0.6509, 0.8558, 0.7216], ["Si", 0.6259, 0.5673, 0.7096], ["Si", 0.224, 0.6918, 0.5149], ["O", 0.8712, 0.3767, 0.4391], ["O", 0.5599, 0.115, 0.5248], ["O", 0.4833, 0.6726, 0.8369], ["O", 0.9907, 0.5886, 0.4601], ["O", 0.1302, 0.625, 0.9867], ["Si", 0.2612, 0.5402, 0.7794], ["O", 0.7522, 0.5773, 0.7363], ["O", 0.6624, 0.5918, 0.5781], ["O", 0.3156, 0.481, 0.9597], ["O", 0.8998, 0.866, 0.7261], ["O", 0.9366, 0.8101, 0.4998], ["O", 0.6365, 0.111, 0.9858], ["O", 0.2198, 0.1537, 0.5882], ["O", 0.3862, 0.4666, 0.79], ["O", 0.0381, 0.8005, 0.6279], ["O", 0.4564, 0.106, 0.6015], ["Si", 0.0324, 0.292, 0.9131], ["O", 0.7173, 0.6531, 0.8137], ["O", 0.3356, 0.8415, 0.8826], ["Al", 0.1369, 0.2911, 0.7817], ["O", 0.9395, 0.6859, 0.7747], ["O", 0.2614, 0.6827, 0.8069], ["Si", 0.6083, 0.6052, 0.8445], ["O", 0.2668, 0.6232, 0.7369], ["Si", 0.7799, 0.8962, 0.6968], ["O", 0.9654, 0.4194, 0.672], ["Si", 0.3941, 0.3157, 0.7825], ["O", 0.6371, 0.6302, 0.8942], ["O", 0.4354, 0.7651, 0.5968], ["O", 0.9993, 0.8239, 0.9681], ["O", 0.7675, 0.1177, 0.7761], ["O", 0.1207, 0.5676, 0.6326], ["O", 0.8358, 0.5145, 0.8776], ["O", 0.7212, 0.1999, 0.4674], ["O", 0.3758, 0.3491, 0.8907], ["O", 0.6624, 0.4019, 0.6288], ["Si", 0.8941, 0.7914, 0.6148], ["Si", 0.5457, 0.182, 0.5701], ["O", 0.3369, 0.6118, 0.5353], ["O", 0.6102, 0.4541, 0.8425], ["O", 0.643, 0.615, 0.6618], ["Si", 0.8872, 0.8486, 0.9366], ["O", 0.4664, 0.8422, 0.6724], ["O", 0.9664, 0.3034, 0.9591], ["O", 0.6886, 0.2012, 0.5815], ["O", 0.0233, 0.0218, 0.5299], ["Al", 0.34, 0.6985, 0.8575], ["O", 0.2563, 0.742, 0.6582], ["Si", 0.8716, 0.1668, 0.8055], ["O", 0.1227, 0.1301, 0.9886], ["O", 0.2795, 0.1327, 0.6669], ["O", 0.6768, 0.7465, 0.455], ["O", 0.1569, 0.3686, 0.9172], ["Si", 0.0148, 0.0311, 0.8762], ["Si", 0.9623, 0.6642, 0.503], ["O", 0.2783, 0.5727, 0.8849], ["Si", 0.6145, 0.3078, 0.8379], ["Si", 0.6052, 0.5379, 0.6211], ["Si", 0.3632, 0.8231, 0.6373], ["Si", 0.3151, 0.0897, 0.62], ["Al", 0.0938, 0.1362, 0.4984], ["O", 0.8453, 0.5968, 0.5227], ["O", 0.0369, 0.1841, 0.6722], ["O", 0.7757, 0.0384, 0.6901], ["Al", 0.7311, 0.155, 0.7229], ["O", 0.3902, 0.8383, 0.7496], ["O", 0.1096, 0.2687, 0.5286], ["O", 0.3716, 0.3741, 0.4404], ["O", 0.09, 0.6501, 0.5291], ["O", 0.7628, 0.4975, 0.9529], ["O", 0.1443, 0.455, 0.7839], ["Si", 0.6687, 0.0797, 0.4927], ["O", 0.8025, 0.8238, 0.6528], ["O", 0.2278, 0.1738, 0.4664], ["O", 0.5007, 0.5828, 0.4594], ["O", 0.5192, 0.763, 0.5171], ["O", 0.8437, 0.2425, 0.6351], ["O", 0.5303, 0.2694, 0.7994], ["Si", 0.1143, 0.6996, 0.6546], ["Si", 0.4111, 0.3839, 0.606], ["Si", 0.2673, 0.7584, 0.7591], ["O", 0.7856, 0.9338, 0.9602], ["O", 0.2561, 0.9669, 0.9486], ["O", 0.0331, 0.1454, 0.9077], ["Si", 0.4422, 0.2206, 0.9023], ["O", 0.8258, 0.4123, 0.573], ["O", 0.3919, 0.298, 0.7326], ["Si", 0.0032, 0.768, 0.7383], ["O", 0.524, 0.6591, 0.729], ["O", 0.1352, 0.8269, 0.7551], ["O", 0.4644, 0.2348, 0.9522], ["O", 0.8695, 0.8787, 0.5749], ["Si", 0.8686, 0.4086, 0.8444], ["O", 0.7717, 0.2843, 0.8353], ["O", 0.1635, 0.2117, 0.737], ["O", 0.4591, 0.5234, 0.6135], ["O", 0.5908, 0.0016, 0.4577], ["O", 0.8798, 0.6467, 0.6015], ["O", 0.8362, 0.7146, 0.926], ["O", 0.2305, 0.6967, 0.464], ["O", 0.4368, 0.317, 0.6507], ["O", 0.2802, 0.2554, 0.8065], ["Si", 0.7583, 0.3141, 0.6041], ["O", 0.1973, 0.3617, 0.6711], ["Si", 0.9067, 0.933, 0.5295], ["O", 0.8723, 0.4739, 0.8003], ["Si", 0.8064, 0.5596, 0.5694], ["O", 0.574, 0.2281, 0.8783], ["Si", 0.2815, 0.9709, 0.8971], ["O", 0.6186, 0.6333, 0.9938], ["O", 0.837, 0.2721, 0.717], ["O", 0.5725, 0.4318, 0.7095], ["Si", 0.5381, 0.7229, 0.4698], ["O", 0.5869, 0.1927, 0.7042], ["O", 0.864, 0.8893, 0.4269], ["O", 0.0049, 0.0891, 0.4545], ["O", 0.9243, 0.0661, 0.8384], ["O", 0.4338, 0.8222, 0.4403], ["Si", 0.2816, 0.4482, 0.9105], ["Si", 0.8187, 0.6009, 0.7804], ["O", 0.2976, 0.9435, 0.6199], ["Si", 0.7671, 0.5902, 0.913], ["O", 0.37, 0.0935, 0.8924], ["Si", 0.5107, 0.8037, 0.7186], ["O", 0.7804, 0.9988, 0.5107], ["O", 0.9733, 0.3424, 0.871], ["O", 0.94, 0.9193, 0.8976], ["O", 0.0598, 0.3489, 0.6028], ["Si", 0.1646, 0.2874, 0.5742], ["O", 0.4899, 0.3193, 0.5683], ["Si", 0.9191, 0.2761, 0.6766], ["Si", 0.4038, 0.7426, 0.5493], ["O", 0.2766, 0.3837, 0.5854]]}, "definitions": "The barrier for holes is the channel's valence edge less the insulator's, and that for electrons is the insulator's conduction edge less the channel's. By our own rule, the glass's valence edge passes over one filled level for every 20 anions, which in oxides usually puts it 0.2 to 0.7 eV under the highest, and with nitrogen can put it further. Its conduction edge passes over up to as many empty levels that are spread over fewer than ten atoms.", "run_times": ["r²SCAN and HSE06 on the channel's crystal in our DFT code (8 atoms): 26 s on 16 vCPUs (Intel Xeon).", "melt, quench and vibrations of the glass with PET-MAD, 6 runs (118 atoms): 2,426 to 2,746 s each on 4 vCPUs (AMD EPYC).", "r²SCAN relaxation of the glass in our DFT code, 6 runs (118 atoms): 82 to 181 s each on 16 vCPUs (AMD EPYC, Intel Xeon).", "levels of the glass in our DFT code, once with HSE06 and twice with dielectric-dependent PBE0, 6 runs (118 atoms): 219 to 574 s each on 16 vCPUs (AMD EPYC, Intel Xeon).", "melt and quench of the insulator on the channel with PET-MAD, 10 runs (231 atoms): 1,100 to 1,548 s each on 16 vCPUs (AMD EPYC).", "r²SCAN relaxation of the stack in our DFT code, 10 runs (231 atoms): 100 to 411 s each on 16 vCPUs (AMD EPYC, Intel Xeon)."]}